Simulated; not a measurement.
{"formula": "Rh3Bi2As", "space_group": "Cmc2_1", "property": "relaxed structure and formation energy", "method": {"name": "r²SCAN", "program": "dft", "known_error": "On compounds other than oxides and halides in our tests, it missed measured formation enthalpies by 0.06 eV per atom and volumes by 1.6% on average. Its competing phases and elements may have used any of our builds. Put on one zero, their energies agreed within 0.13 meV per atom in nine of ten, but about one magnetic run in fifty ended in another state."}, "notes": ["A learned potential took the relaxation's first steps, and DFT finished it. No distortion of lower symmetry was looked for, except any that an order of spins or orbitals brings, so the crystal may be unstable against one.", "The hull is built from a list of measured and predicted phases of these elements, in the same method. Most of those were relaxed by a learned potential and then loosely by DFT, which in a few left the potential's cell as it was.", "In our tests the cohesive energies of 22 transition metals missed by 0.4 eV per atom on average, and a compound carries its elements' errors in proportion.", "Without spin–orbit coupling, which lowers free atoms of Tl, Pb, Bi and Po, the cohesive energy is too high.", "The states at the Fermi level are averaged over about 0.1 eV.", "A label such as Rh1 counts that element's sites, in the structure's order.", "The formation energy is relative to fcc Rh, rhombohedral Bi and black As (not its usual form).", "Our list of phases has no other structure of this formula, so none was compared."], "structure": {"cell": {"a": 11.842, "b": 6.759, "c": 5.73}, "sites": [["Rh", "4a", 0, 0.0412, 0], ["Rh", "8b", 0.1234, 0.4551, 0.0357], ["Bi", "8b", 0.1735, 0.171, 0.7131], ["As", "4a", 0, 0.3007, 0.3177]], "relaxed_in": "r²SCAN", "before_relaxation": {"source": "a calculated one from the Alexandria database", "space_group": "Cmc2_1", "cell": {"a": 11.951, "b": 6.809, "c": 5.768}, "sites": [["Rh", "4a", 0, 0.0443, 0], ["Rh", "8b", 0.1227, 0.4559, 0.0337], ["Bi", "8b", 0.1747, 0.1696, 0.7135], ["As", "4a", 0, 0.2987, 0.319]]}}, "values": {"formation_energy_eV_per_atom": -0.334, "energy_above_hull_meV_per_atom": 38, "cohesive_energy_eV_per_atom": 4.29, "band_gap_eV": 0.0, "states_at_fermi_level_per_eV_per_atom": 0.51, "unenhanced_sommerfeld_coefficient_mJ_per_K2_per_mol_of_atoms": 1.2, "density_g_per_cm3": 11.61, "volume_Å3_per_atom": 19.11, "magnetic_order": "none", "formation_energy_with_spin_orbit_eV_per_atom": -0.287, "band_gap_with_spin_orbit_eV": 0.0, "states_at_fermi_level_with_spin_orbit_per_eV_per_atom": 0.51, "dimensions_of_bonding": 3, "is_polar": true, "nearest_neighbours_Å": {"Rh–As": 2.42, "Rh–Bi": 2.73}, "neighbours": {"Rh1": "2 As at 2.53 and 2.54 Å, 4 Bi (2 at 2.77 and 2 at 2.79 Å) and 4 Rh (2 at 2.92 and 2 at 3.16 Å)", "Rh2": "2 As at 2.42 and 2.53 Å, 4 Bi (3 at 2.73 to 2.79 and 1 at 3.37 Å) and 4 Rh (1 at 2.92, 2 at 2.93 and 1 at 3.16 Å)", "Bi": "6 Rh (5 at 2.73 to 2.79 and 1 at 3.37 Å) and 1 As at 3.18 Å", "As": "6 Rh (2 at 2.42, 3 at 2.53 and 1 at 2.54 Å) and 2 Bi at 3.18 Å"}, "shortest_distances_of_other_pairs_Å": {"Bi–Bi": 3.55}, "lowest_mixture_of_other_formulas": [{"formula": "Rh2As", "space_group": "Fm-3m", "share_of_atoms": 0.5, "formation_energy_eV_per_atom": -0.525, "structure_is_from": "the Materials Project"}, {"formula": "RhBi2", "space_group": "P2_1/c", "share_of_atoms": 0.5, "formation_energy_eV_per_atom": -0.22, "structure_is_from": "the Materials Project"}], "energy_above_that_mixture_meV_per_atom": 38}, "notes_on_the_results": {"notes": ["The values with spin–orbit coupling rest on a further run, with no atom moved. All the others leave it out. In our tests on four compounds of Pb, formation energies lay 0.12 eV per atom below measured enthalpies on average without the coupling, and 0.03 below with it. The coupling's change in the states at the Fermi level is only rough, above all near a band's edge, since its tetrahedra aren't corrected for the bands' curvature.", "No lower state came from starting with parallel spins."]}, "run_times": {"relaxation_and_ground_state": ["The learned potential PET-MAD, first guess at the structure, which DFT may not use (12 atoms): 11 s on 4 vCPUs (AMD EPYC).", "r²SCAN single point, 5 runs (12 atoms): from 20 s (144 k-points, light settings) to 45 s (144 k-points, spin-polarised, light settings) on 4 vCPUs (AMD EPYC), summing to 2.8 min.", "r²SCAN relaxation (12 atoms, 200 k-points, 6 steps): 17 s on 16 vCPUs (AMD EPYC).", "r²SCAN single point with band energies (12 atoms, 192 k-points, bands at 185 k-points): 26 s on 16 vCPUs (AMD EPYC).", "r²SCAN single point with density of states (12 atoms, 90 k-points, 720-point k-mesh for the density of states): 20 s on 16 vCPUs (AMD EPYC).", "r²SCAN+SOC single point with density of states (12 atoms, 90 k-points, 720-point k-mesh for the density of states): 65 s on 16 vCPUs (AMD EPYC).", "Together these used 46 vCPU-minutes."]}}